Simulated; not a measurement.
{"formula": "Sc2HCl3", "space_group": "C2/m", "property": "band gap", "method": {"name": "HSE06, without phonons or spin–orbit coupling", "program": "dft", "known_error": "In our tests HSE06 and r²SCAN disagreed on which magnets are half-metals, as on Co₂MnSi and Co₂FeSi, and we have no test of one spin's gap against measurement."}, "notes": ["HSE06 exaggerates a metal's splitting of the spins, and can make a half-metal of one that really has no such gap, or no moments.", "The calculation keeps the crystal's symmetry, so it could miss a gap that needs orbitals or charges to order, or atoms to pair.", "The remaining notes are on the crystal's structure and ground state.", "Without a U, r²SCAN+rVV10 can turn an insulating oxide or halide with moments into a metal.", "r²SCAN+rVV10 can give a metal moments that are too large, or that the real one lacks, and can choose the wrong order."], "caution": "The crystal's structure or ground state is in some doubt; see the notes after the results.", "structure": {"cell": {"a": 15.58, "b": 3.485, "c": 9.441, "beta": 109.66}, "sites": [["Sc", "4i", 0.0838, 0, 0.4659], ["Sc", "4i", 0.4097, 0, 0.223], ["H", "4i", 0.0515, 0, 0.656], ["Cl", "4i", 0.1435, 0, 0.9765], ["Cl", "4i", 0.2992, 0, 0.37], ["Cl", "4i", 0.4221, 0, 0.7417]], "relaxed_in": "r²SCAN+rVV10", "starting_structure": "a calculated one from the Alexandria database"}, "values": {"band_gap_eV": 0.0, "gap_of_one_spin_eV": 1.54, "sizes_of_the_largest_moments_within_atomic_spheres_μB": {"Sc": 0.25}}, "ground_state": {"method": "r²SCAN+rVV10", "program": "dft", "energy_above_hull_meV_per_atom": 82, "band_gap_eV": 0.0, "magnetic_order": "ferromagnetic", "kind_of_order_is_decided_in_this_method": false}, "notes_on_the_results": {"notes": ["The valence and conduction bands overlap, by at least 0.61 eV.", "It is a half-metal in HSE06: the minority spin has a gap of 1.54 eV, with the Fermi level about 1.1 eV above the gap's lower edge.", "In r²SCAN+rVV10 it is a half-metal too.", "The remaining notes are on the crystal's structure and ground state.", "The magnetic order is undecided, since the lowest states are too close to rank with confidence."]}, "run_times": {"this_property": ["HSE06 single point with band energies (12 atoms, 60 k-points, bands at 9 k-points, spin-polarised): 72 s on 16 vCPUs (Intel Xeon)."]}}